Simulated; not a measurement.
{"material": "amorphous In₀.₈La₀.₂O₁.₅ on 4H-SiC", "family": "amorphous insulators on GaN and silicon carbide", "design": {"channel": "4H-SiC", "host": "In", "guest": "La", "share": 0.2, "nitrogen": 0}, "what": "one periodic stack of amorphous In₀.₈La₀.₂O₁.₅ and 4H-SiC(0001), with two interfaces", "formula": "In32La8C120H24O72Si120", "method": "Quenched from the melt with the learned potential PET-MAD, and partly relaxed in r²SCAN with the channel's inner planes held. The barriers use this stack's line-up, HSE06 edges for the channel, and dielectric-dependent PBE0 edges for the vibrating glass. The channel is two mirrored halves, whose backs are capped with hydrogen and face each other across a gap.", "check_against_measurements": {"summary": "Barriers for holes were compared with 18 photoemission values from three groups, mostly of simple oxides on GaN. A change of insulator within one group's values was 0.63 eV off, against 1.03 eV for predicting no change, but among the metal oxides alone it was hardly better than predicting no change. Barriers for electrons failed the same check (1.6 eV off, no better than no change), and oxynitrides, the interface's own dipole and the other properties are unchecked.", "properties": {"barrier for holes": {"bar": "missed, with an error in a change of 0.63 eV, where 0.5 was allowed and predicting no change gives 1.03", "least_change_taken_as_resolved": "0.65 eV"}}, "failed": {"barrier for electrons": "an error in a change of 1.63 eV, against a bar of 0.50 and 1.60 for predicting no change"}}, "known_limit": "Against 12 measured cases on GaN and SiC, ten of this method's conduction edges were within about 0.8 eV, as often high as low. MgO's was about 3 eV too low, and that of an oxide of Al and Ti 1.5 eV too high. So a change in the barrier for electrons between insulators was no better than predicting none.", "caveats": ["By our own rule, a cell is partly crystallised if its cations' strongest Bragg peak is over half a perfect crystal's. Glassy ones have 0.15 to 0.4 of it, and some lie between.", "The hybrid's gaps of these glasses can miss those of real films by about 2 eV either way. Silica's is 9.9 eV against a measured 8.9 (Afanas'ev and Stesmans, 2000), and MgO's barriers on GaN are 2.3 eV for holes and 0.1 for electrons, against a measured 1.2 and 2.8 (Supardan and colleagues, 2019)."], "quench_ps": 14.1, "partly_crystallised": false, "strongest_bragg_peak_of_the_cations": 0.402, "barriers_ev": {"electrons": -2.275, "holes": 2.318}, "r2scan_gap_at_one_k_point_ev": 0.692, "largest_force_left_ev_angstrom": 0.055, "structure_from_learned_potential": {"lattice_angstrom": [[9.228, 5.328, 0.0], [-9.228, 5.328, 0.0], [0.0, 0.0, 45.425]], "sites_fractional": [["Si", 0.9987, 0.5024, 0.6028], ["Si", 0.1651, 0.8364, 0.6048], ["Si", 0.9981, 0.0029, 0.6031], ["Si", 0.1641, 0.3368, 0.602], ["Si", 0.3319, 0.6695, 0.605], ["Si", 0.3294, 0.1727, 0.6037], ["Si", 0.496, 0.5033, 0.6039], ["Si", 0.667, 0.8386, 0.6042], ["Si", 0.4996, 0.0052, 0.6049], ["Si", 0.6621, 0.3361, 0.6031], ["Si", 0.8292, 0.6684, 0.6039], ["Si", 0.8319, 0.1718, 0.6051], ["C", 0.1665, 0.6708, 0.5902], ["C", 0.3317, 0.0037, 0.5909], ["C", 0.1635, 0.1692, 0.5891], ["C", 0.3309, 0.5044, 0.5894], ["C", 0.4983, 0.8366, 0.5909], ["C", 0.4965, 0.3366, 0.5893], ["C", 0.665, 0.6702, 0.5899], ["C", 0.8326, 0.0046, 0.5899], ["C", 0.6648, 0.1692, 0.59], ["C", 0.8318, 0.5032, 0.5898], ["C", 0.9983, 0.8348, 0.5902], ["C", 0.9974, 0.3361, 0.5892], ["Si", 0.167, 0.6676, 0.5483], ["Si", 0.3332, 0.0006, 0.5486], ["Si", 0.1661, 0.167, 0.5478], ["Si", 0.3331, 0.5012, 0.5481], ["Si", 0.4996, 0.8338, 0.5487], ["Si", 0.4992, 0.3337, 0.5481], ["Si", 0.6665, 0.6673, 0.5483], ["Si", 0.8331, 0.0009, 0.5483], ["Si", 0.6662, 0.1667, 0.5484], ["Si", 0.833, 0.5006, 0.5481], ["Si", 0.9997, 0.8333, 0.5483], ["Si", 0.9991, 0.3335, 0.5479], ["C", 0.1667, 0.5, 0.5341], ["C", 0.3333, 0.8333, 0.5341], ["C", 0.1667, 1.0, 0.5341], ["C", 0.3333, 0.3333, 0.5341], ["C", 0.5, 0.6667, 0.5341], ["C", 0.5, 0.1667, 0.5341], ["C", 0.6667, 0.5, 0.5341], ["C", 0.8333, 0.8333, 0.5341], ["C", 0.6667, 1.0, 0.5341], ["C", 0.8333, 0.3333, 0.5341], ["C", 0.0, 0.6667, 0.5341], ["C", 0.0, 0.1667, 0.5341], ["Si", 0.1667, 0.5, 0.4924], ["Si", 0.3333, 0.8333, 0.4924], ["Si", 0.1667, 1.0, 0.4924], ["Si", 0.3333, 0.3333, 0.4924], ["Si", 0.5, 0.6667, 0.4924], ["Si", 0.5, 0.1667, 0.4924], ["Si", 0.6667, 0.5, 0.4924], ["Si", 0.8333, 0.8333, 0.4924], ["Si", 0.6667, 1.0, 0.4924], ["Si", 0.8333, 0.3333, 0.4924], ["Si", 0.0, 0.6667, 0.4924], ["Si", 0.0, 0.1667, 0.4924], ["C", 0.1667, 0.6667, 0.4785], ["C", 0.3333, 0.0, 0.4785], ["C", 0.1667, 0.1667, 0.4785], ["C", 0.3333, 0.5, 0.4785], ["C", 0.5, 0.8333, 0.4785], ["C", 0.5, 0.3333, 0.4785], ["C", 0.6667, 0.6667, 0.4785], ["C", 0.8333, 0.0, 0.4785], ["C", 0.6667, 0.1667, 0.4785], ["C", 0.8333, 0.5, 0.4785], ["C", 0.0, 0.8333, 0.4785], ["C", 0.0, 0.3333, 0.4785], ["Si", 0.1667, 0.6667, 0.437], ["Si", 0.3333, 0.0, 0.437], ["Si", 0.1667, 0.1667, 0.437], ["Si", 0.3333, 0.5, 0.437], ["Si", 0.5, 0.8333, 0.437], ["Si", 0.5, 0.3333, 0.437], ["Si", 0.6667, 0.6667, 0.437], ["Si", 0.8333, 0.0, 0.437], ["Si", 0.6667, 0.1667, 0.437], ["Si", 0.8333, 0.5, 0.437], ["Si", 0.0, 0.8333, 0.437], ["Si", 0.0, 0.3333, 0.437], ["C", 1.0, 0.5, 0.4233], ["C", 0.1667, 0.8333, 0.4233], ["C", 0.0, 0.0, 0.4233], ["C", 0.1667, 0.3333, 0.4233], ["C", 0.3333, 0.6667, 0.4233], ["C", 0.3333, 0.1667, 0.4233], ["C", 0.5, 0.5, 0.4233], ["C", 0.6667, 0.8333, 0.4233], ["C", 0.5, 1.0, 0.4233], ["C", 0.6667, 0.3333, 0.4233], ["C", 0.8333, 0.6667, 0.4233], ["C", 0.8333, 0.1667, 0.4233], ["Si", 1.0, 0.5, 0.3816], ["Si", 0.1667, 0.8333, 0.3816], ["Si", 0.0, 0.0, 0.3816], ["Si", 0.1667, 0.3333, 0.3816], ["Si", 0.3333, 0.6667, 0.3816], ["Si", 0.3333, 0.1667, 0.3816], ["Si", 0.5, 0.5, 0.3816], ["Si", 0.6667, 0.8333, 0.3816], ["Si", 0.5, 1.0, 0.3816], ["Si", 0.6667, 0.3333, 0.3816], ["Si", 0.8333, 0.6667, 0.3816], ["Si", 0.8333, 0.1667, 0.3816], ["C", 0.1667, 0.6667, 0.3677], ["C", 0.3333, 0.0, 0.3677], ["C", 0.1667, 0.1667, 0.3677], ["C", 0.3333, 0.5, 0.3677], ["C", 0.5, 0.8333, 0.3677], ["C", 0.5, 0.3333, 0.3677], ["C", 0.6667, 0.6667, 0.3677], ["C", 0.8333, 0.0, 0.3677], ["C", 0.6667, 0.1667, 0.3677], ["C", 0.8333, 0.5, 0.3677], ["C", 0.0, 0.8333, 0.3677], ["C", 0.0, 0.3333, 0.3677], ["H", 0.1667, 0.6667, 0.3441], ["H", 0.3333, 0.0, 0.3441], ["H", 0.1667, 0.1667, 0.3441], ["H", 0.3333, 0.5, 0.3441], ["H", 0.5, 0.8333, 0.3441], ["H", 0.5, 0.3333, 0.3441], ["H", 0.6667, 0.6667, 0.3441], ["H", 0.8333, 0.0, 0.3441], ["H", 0.6667, 0.1667, 0.3441], ["H", 0.8333, 0.5, 0.3441], ["H", 0.0, 0.8333, 0.3441], ["H", 0.0, 0.3333, 0.3441], ["Si", 0.0027, 0.5008, 0.9997], ["Si", 0.1644, 0.8333, 0.0004], ["Si", 0.9997, 0.0018, 0.9998], ["Si", 0.1665, 0.3301, 0.9984], ["Si", 0.3286, 0.6659, 1.0], ["Si", 0.3277, 0.1633, 0.0016], ["Si", 0.4991, 0.5004, 0.9982], ["Si", 0.6699, 0.8365, 0.0008], ["Si", 0.4987, 0.0028, 0.0007], ["Si", 0.6713, 0.3393, 0.0015], ["Si", 0.8354, 0.668, 0.9982], ["Si", 0.8337, 0.1701, 0.9998], ["C", 0.1658, 0.6671, 0.0143], ["C", 0.3324, 0.9998, 0.0147], ["C", 0.1646, 0.1668, 0.0142], ["C", 0.3318, 0.4993, 0.0128], ["C", 0.4992, 0.8339, 0.013], ["C", 0.4988, 0.3335, 0.0132], ["C", 0.6671, 0.6667, 0.0129], ["C", 0.8341, 0.0028, 0.014], ["C", 0.6664, 0.1688, 0.0142], ["C", 0.8374, 0.5041, 0.0138], ["C", 0.9979, 0.8346, 0.0137], ["C", 0.0024, 0.3341, 0.0134], ["Si", 0.1663, 0.6664, 0.0555], ["Si", 0.3332, 0.9999, 0.0558], ["Si", 0.1659, 0.1668, 0.0555], ["Si", 0.3328, 0.4996, 0.0548], ["Si", 0.4997, 0.8332, 0.0552], ["Si", 0.4997, 0.3336, 0.0552], ["Si", 0.6669, 0.6665, 0.0548], ["Si", 0.8337, 0.0005, 0.0554], ["Si", 0.6666, 0.167, 0.0555], ["Si", 0.8345, 0.5013, 0.0553], ["Si", 0.9991, 0.8333, 0.0551], ["Si", 0.0009, 0.3336, 0.055], ["C", 0.1667, 0.5, 0.0692], ["C", 0.3333, 0.8333, 0.0692], ["C", 0.1667, 1.0, 0.0692], ["C", 0.3333, 0.3333, 0.0692], ["C", 0.5, 0.6667, 0.0692], ["C", 0.5, 0.1667, 0.0692], ["C", 0.6667, 0.5, 0.0692], ["C", 0.8333, 0.8333, 0.0692], ["C", 0.6667, 1.0, 0.0692], ["C", 0.8333, 0.3333, 0.0692], ["C", 0.0, 0.6667, 0.0692], ["C", 0.0, 0.1667, 0.0692], ["Si", 0.1667, 0.5, 0.1109], ["Si", 0.3333, 0.8333, 0.1109], ["Si", 0.1667, 1.0, 0.1109], ["Si", 0.3333, 0.3333, 0.1109], ["Si", 0.5, 0.6667, 0.1109], ["Si", 0.5, 0.1667, 0.1109], ["Si", 0.6667, 0.5, 0.1109], ["Si", 0.8333, 0.8333, 0.1109], ["Si", 0.6667, 1.0, 0.1109], ["Si", 0.8333, 0.3333, 0.1109], ["Si", 0.0, 0.6667, 0.1109], ["Si", 0.0, 0.1667, 0.1109], ["C", 0.1667, 0.6667, 0.1247], ["C", 0.3333, 0.0, 0.1247], ["C", 0.1667, 0.1667, 0.1247], ["C", 0.3333, 0.5, 0.1247], ["C", 0.5, 0.8333, 0.1247], ["C", 0.5, 0.3333, 0.1247], ["C", 0.6667, 0.6667, 0.1247], ["C", 0.8333, 0.0, 0.1247], ["C", 0.6667, 0.1667, 0.1247], ["C", 0.8333, 0.5, 0.1247], ["C", 0.0, 0.8333, 0.1247], ["C", 0.0, 0.3333, 0.1247], ["Si", 0.1667, 0.6667, 0.1663], ["Si", 0.3333, 0.0, 0.1663], ["Si", 0.1667, 0.1667, 0.1663], ["Si", 0.3333, 0.5, 0.1663], ["Si", 0.5, 0.8333, 0.1663], ["Si", 0.5, 0.3333, 0.1663], ["Si", 0.6667, 0.6667, 0.1663], ["Si", 0.8333, 0.0, 0.1663], ["Si", 0.6667, 0.1667, 0.1663], ["Si", 0.8333, 0.5, 0.1663], ["Si", 0.0, 0.8333, 0.1663], ["Si", 0.0, 0.3333, 0.1663], ["C", 1.0, 0.5, 0.18], ["C", 0.1667, 0.8333, 0.18], ["C", 0.0, 0.0, 0.18], ["C", 0.1667, 0.3333, 0.18], ["C", 0.3333, 0.6667, 0.18], ["C", 0.3333, 0.1667, 0.18], ["C", 0.5, 0.5, 0.18], ["C", 0.6667, 0.8333, 0.18], ["C", 0.5, 1.0, 0.18], ["C", 0.6667, 0.3333, 0.18], ["C", 0.8333, 0.6667, 0.18], ["C", 0.8333, 0.1667, 0.18], ["Si", 1.0, 0.5, 0.2217], ["Si", 0.1667, 0.8333, 0.2217], ["Si", 0.0, 0.0, 0.2217], ["Si", 0.1667, 0.3333, 0.2217], ["Si", 0.3333, 0.6667, 0.2217], ["Si", 0.3333, 0.1667, 0.2217], ["Si", 0.5, 0.5, 0.2217], ["Si", 0.6667, 0.8333, 0.2217], ["Si", 0.5, 1.0, 0.2217], ["Si", 0.6667, 0.3333, 0.2217], ["Si", 0.8333, 0.6667, 0.2217], ["Si", 0.8333, 0.1667, 0.2217], ["C", 0.1667, 0.6667, 0.2356], ["C", 0.3333, 0.0, 0.2356], ["C", 0.1667, 0.1667, 0.2356], ["C", 0.3333, 0.5, 0.2356], ["C", 0.5, 0.8333, 0.2356], ["C", 0.5, 0.3333, 0.2356], ["C", 0.6667, 0.6667, 0.2356], ["C", 0.8333, 0.0, 0.2356], ["C", 0.6667, 0.1667, 0.2356], ["C", 0.8333, 0.5, 0.2356], ["C", 0.0, 0.8333, 0.2356], ["C", 0.0, 0.3333, 0.2356], ["H", 0.1667, 0.6667, 0.2592], ["H", 0.3333, 0.0, 0.2592], ["H", 0.1667, 0.1667, 0.2592], ["H", 0.3333, 0.5, 0.2592], ["H", 0.5, 0.8333, 0.2592], ["H", 0.5, 0.3333, 0.2592], ["H", 0.6667, 0.6667, 0.2592], ["H", 0.8333, 0.0, 0.2592], ["H", 0.6667, 0.1667, 0.2592], ["H", 0.8333, 0.5, 0.2592], ["H", 0.0, 0.8333, 0.2592], ["H", 0.0, 0.3333, 0.2592], ["O", 0.3104, 0.7408, 0.7939], ["O", 0.3539, 0.9876, 0.8765], ["In", 0.156, 0.0796, 0.7892], ["In", 0.7168, 0.2633, 0.7935], ["O", 0.9783, 0.8646, 0.8063], ["In", 0.2498, 0.2857, 0.8403], ["O", 0.8349, 0.8624, 0.754], ["La", 0.2559, 0.7515, 0.741], ["O", 0.4399, 0.7083, 0.7291], ["O", 0.6555, 0.6777, 0.9103], ["O", 0.2101, 0.9863, 0.7546], ["In", 0.2366, 0.3658, 0.7364], ["O", 0.7233, 0.552, 0.744], ["O", 0.0053, 0.5064, 0.6391], ["O", 0.4665, 0.7687, 0.85], ["O", 0.8321, 0.1797, 0.9645], ["O", 0.9989, 0.0013, 0.6394], ["O", 0.4901, 0.5043, 0.6391], ["O", 0.1654, 0.8339, 0.9655], ["In", 0.6281, 0.7002, 0.7373], ["O", 0.7614, 0.0295, 0.8528], ["O", 0.6807, 0.4332, 0.8834], ["O", 0.9236, 0.3839, 0.8134], ["O", 0.9513, 0.7787, 0.6975], ["O", 0.3379, 0.5271, 0.9068], ["In", 0.8336, 0.8487, 0.668], ["O", 0.7254, 0.493, 0.8033], ["In", 0.1639, 0.4992, 0.6662], ["In", 0.8393, 0.1162, 0.7313], ["In", 0.6474, 0.8336, 0.8784], ["O", 0.1441, 0.6273, 0.906], ["O", 0.1476, 0.7289, 0.8451], ["O", 0.827, 0.67, 0.6406], ["In", 0.5362, 0.4112, 0.7733], ["O", 0.0612, 0.1637, 0.7539], ["O", 0.1865, 0.4761, 0.7681], ["O", 0.7774, 0.7617, 0.8522], ["In", 0.706, 0.2218, 0.6691], ["In", 0.2657, 0.623, 0.8695], ["O", 0.4958, 0.5025, 0.9624], ["O", 0.1489, 0.3489, 0.6961], ["La", 0.0735, 0.905, 0.8593], ["In", 0.0359, 0.9585, 0.7251], ["O", 0.5786, 0.6479, 0.7851], ["In", 0.9887, 0.6565, 0.6672], ["In", 0.6872, 0.0327, 0.9359], ["O", 0.2144, 0.4781, 0.8343], ["O", 0.3302, 0.6698, 0.6418], ["In", 0.8961, 0.4978, 0.7286], ["La", 0.8502, 0.4533, 0.9239], ["In", 0.3666, 0.5734, 0.7989], ["La", 0.3993, 0.943, 0.8274], ["La", 0.513, 0.8372, 0.6796], ["La", 0.2832, 0.858, 0.9243], ["In", 0.9302, 0.1656, 0.8791], ["In", 0.3302, 0.0247, 0.6663], ["In", 0.6807, 0.5422, 0.8441], ["O", 0.8804, 0.319, 0.7493], ["In", 0.1231, 0.1753, 0.6683], ["O", 0.7692, 0.0939, 0.7811], ["In", 0.8607, 0.6939, 0.7773], ["O", 0.9287, 0.0377, 0.6976], ["O", 0.2188, 0.0953, 0.6979], ["O", 0.5318, 0.211, 0.7679], ["O", 0.3317, 0.3416, 0.7941], ["O", 0.9672, 0.3329, 0.9063], ["O", 0.4596, 0.4378, 0.8542], ["O", 0.319, 0.6626, 0.9634], ["O", 0.3126, 0.1742, 0.6396], ["O", 0.0012, 0.0084, 0.9636], ["O", 0.2562, 0.0812, 0.8293], ["In", 0.1652, 0.1359, 0.9299], ["O", 0.6783, 0.8457, 0.9643], ["O", 0.3139, 0.1504, 0.9654], ["O", 0.0082, 0.4979, 0.9637], ["O", 0.6554, 0.3395, 0.6385], ["O", 0.8338, 0.1803, 0.6407], ["O", 0.4289, 0.3707, 0.7314], ["O", 0.5893, 0.1827, 0.8323], ["O", 0.1055, 0.6039, 0.7003], ["O", 0.4982, 0.0121, 0.9641], ["O", 0.6723, 0.8477, 0.64], ["O", 0.8389, 0.6647, 0.962], ["La", 0.7806, 0.9188, 0.8091], ["O", 0.6456, 0.7086, 0.6921], ["In", 0.498, 0.6786, 0.9403], ["In", 0.5044, 0.2024, 0.9444], ["O", 0.0381, 0.152, 0.8181], ["O", 0.5145, 0.8526, 0.9139], ["O", 0.4991, 0.0096, 0.6417], ["O", 0.5158, 0.2125, 0.6891], ["O", 0.6462, 0.1897, 0.9135], ["In", 0.0055, 0.282, 0.7867], ["In", 0.5358, 0.1999, 0.875], ["In", 0.4932, 0.4604, 0.8998], ["O", 0.0685, 0.9142, 0.912], ["O", 0.6827, 0.355, 0.9654], ["O", 0.3562, 0.9246, 0.7045], ["O", 0.8095, 0.4462, 0.6875], ["O", 0.1322, 0.1789, 0.8819], ["O", 0.8254, 0.9849, 0.9098], ["In", 0.4037, 0.1363, 0.7283], ["O", 0.015, 0.6371, 0.766], ["La", 0.5874, 0.4577, 0.6776], ["O", 0.3954, 0.2413, 0.9104], ["In", 0.0888, 0.5951, 0.8079], ["In", 0.1509, 0.4655, 0.9343], ["In", 0.8627, 0.8329, 0.9347], ["O", 0.1646, 0.8363, 0.6416], ["O", 0.6785, 0.0658, 0.7015], ["O", 0.1683, 0.3165, 0.9615], ["O", 0.1603, 0.3377, 0.638]]}, "structure_after_r2scan": {"lattice_angstrom": [[9.228, 5.328, 0.0], [-9.228, 5.328, 0.0], [0.0, 0.0, 45.425]], "sites_fractional": [["Si", 0.0004, 0.4994, 0.6024], ["Si", 0.1664, 0.8331, 0.6044], ["Si", 0.0002, 0.0006, 0.6029], ["Si", 0.1645, 0.3325, 0.6014], ["Si", 0.3326, 0.666, 0.6041], ["Si", 0.332, 0.1694, 0.6035], ["Si", 0.4976, 0.5007, 0.6038], ["Si", 0.6695, 0.8356, 0.6036], ["Si", 0.5017, 0.0013, 0.6042], ["Si", 0.6639, 0.3333, 0.6028], ["Si", 0.8311, 0.6657, 0.6037], ["Si", 0.834, 0.1691, 0.6044], ["C", 0.1673, 0.668, 0.5898], ["C", 0.3334, 0.0008, 0.5908], ["C", 0.1658, 0.1663, 0.589], ["C", 0.332, 0.5009, 0.5893], ["C", 0.5002, 0.8336, 0.5907], ["C", 0.4982, 0.3343, 0.5893], ["C", 0.6663, 0.6673, 0.5899], ["C", 0.8344, 0.0021, 0.5897], ["C", 0.6662, 0.1667, 0.5898], ["C", 0.8332, 0.5005, 0.5898], ["C", 0.9995, 0.8325, 0.5902], ["C", 0.9987, 0.3336, 0.5888], ["Si", 0.167, 0.6671, 0.5481], ["Si", 0.3334, 0.0001, 0.5485], ["Si", 0.1665, 0.1664, 0.5476], ["Si", 0.3332, 0.5005, 0.5479], ["Si", 0.4999, 0.8332, 0.5484], ["Si", 0.4994, 0.3334, 0.548], ["Si", 0.6667, 0.6667, 0.5482], ["Si", 0.8335, 0.0005, 0.5482], ["Si", 0.6665, 0.1663, 0.5482], ["Si", 0.8333, 0.5002, 0.548], ["Si", 0.9998, 0.8329, 0.5482], ["Si", 0.9993, 0.3332, 0.5477], ["C", 0.1667, 0.5, 0.5341], ["C", 0.3333, 0.8333, 0.5341], ["C", 0.1667, 1.0, 0.5341], ["C", 0.3333, 0.3333, 0.5341], ["C", 0.5, 0.6667, 0.5341], ["C", 0.5, 0.1667, 0.5341], ["C", 0.6667, 0.5, 0.5341], ["C", 0.8333, 0.8333, 0.5341], ["C", 0.6667, 1.0, 0.5341], ["C", 0.8333, 0.3333, 0.5341], ["C", 0.0, 0.6667, 0.5341], ["C", 0.0, 0.1667, 0.5341], ["Si", 0.1667, 0.5, 0.4924], ["Si", 0.3333, 0.8333, 0.4924], ["Si", 0.1667, 1.0, 0.4924], ["Si", 0.3333, 0.3333, 0.4924], ["Si", 0.5, 0.6667, 0.4924], ["Si", 0.5, 0.1667, 0.4924], ["Si", 0.6667, 0.5, 0.4924], ["Si", 0.8333, 0.8333, 0.4924], ["Si", 0.6667, 1.0, 0.4924], ["Si", 0.8333, 0.3333, 0.4924], ["Si", 0.0, 0.6667, 0.4924], ["Si", 0.0, 0.1667, 0.4924], ["C", 0.1667, 0.6667, 0.4785], ["C", 0.3333, 0.0, 0.4785], ["C", 0.1667, 0.1667, 0.4785], ["C", 0.3333, 0.5, 0.4785], ["C", 0.5, 0.8333, 0.4785], ["C", 0.5, 0.3333, 0.4785], ["C", 0.6667, 0.6667, 0.4785], ["C", 0.8333, 0.0, 0.4785], ["C", 0.6667, 0.1667, 0.4785], ["C", 0.8333, 0.5, 0.4785], ["C", 0.0, 0.8333, 0.4785], ["C", 0.0, 0.3333, 0.4785], ["Si", 0.1667, 0.6667, 0.437], ["Si", 0.3333, 0.0, 0.437], ["Si", 0.1667, 0.1667, 0.437], ["Si", 0.3333, 0.5, 0.437], ["Si", 0.5, 0.8333, 0.437], ["Si", 0.5, 0.3333, 0.437], ["Si", 0.6667, 0.6667, 0.437], ["Si", 0.8333, 0.0, 0.437], ["Si", 0.6667, 0.1667, 0.437], ["Si", 0.8333, 0.5, 0.437], ["Si", 0.0, 0.8333, 0.437], ["Si", 0.0, 0.3333, 0.437], ["C", 1.0, 0.5, 0.4233], ["C", 0.1667, 0.8333, 0.4233], ["C", 0.0, 0.0, 0.4233], ["C", 0.1667, 0.3333, 0.4233], ["C", 0.3333, 0.6667, 0.4233], ["C", 0.3333, 0.1667, 0.4233], ["C", 0.5, 0.5, 0.4233], ["C", 0.6667, 0.8333, 0.4233], ["C", 0.5, 1.0, 0.4233], ["C", 0.6667, 0.3333, 0.4233], ["C", 0.8333, 0.6667, 0.4233], ["C", 0.8333, 0.1667, 0.4233], ["Si", 1.0, 0.5, 0.3816], ["Si", 0.1667, 0.8333, 0.3816], ["Si", 0.0, 0.0, 0.3816], ["Si", 0.1667, 0.3333, 0.3816], ["Si", 0.3333, 0.6667, 0.3816], ["Si", 0.3333, 0.1667, 0.3816], ["Si", 0.5, 0.5, 0.3816], ["Si", 0.6667, 0.8333, 0.3816], ["Si", 0.5, 1.0, 0.3816], ["Si", 0.6667, 0.3333, 0.3816], ["Si", 0.8333, 0.6667, 0.3816], ["Si", 0.8333, 0.1667, 0.3816], ["C", 0.1667, 0.6667, 0.3677], ["C", 0.3333, 0.0, 0.3677], ["C", 0.1667, 0.1667, 0.3677], ["C", 0.3333, 0.5, 0.3677], ["C", 0.5, 0.8333, 0.3677], ["C", 0.5, 0.3333, 0.3677], ["C", 0.6667, 0.6667, 0.3677], ["C", 0.8333, 0.0, 0.3677], ["C", 0.6667, 0.1667, 0.3677], ["C", 0.8333, 0.5, 0.3677], ["C", 0.0, 0.8333, 0.3677], ["C", 0.0, 0.3333, 0.3677], ["H", 0.1667, 0.6667, 0.3441], ["H", 0.3333, 0.0, 0.3441], ["H", 0.1667, 0.1667, 0.3441], ["H", 0.3333, 0.5, 0.3441], ["H", 0.5, 0.8333, 0.3441], ["H", 0.5, 0.3333, 0.3441], ["H", 0.6667, 0.6667, 0.3441], ["H", 0.8333, 0.0, 0.3441], ["H", 0.6667, 0.1667, 0.3441], ["H", 0.8333, 0.5, 0.3441], ["H", 0.0, 0.8333, 0.3441], ["H", 0.0, 0.3333, 0.3441], ["Si", 0.0033, 0.499, 0.9996], ["Si", 0.165, 0.8321, 0.0004], ["Si", 0.0002, 0.9997, 0.9996], ["Si", 0.1666, 0.3276, 0.9985], ["Si", 0.3294, 0.6641, 0.9998], ["Si", 0.3285, 0.1618, 0.0015], ["Si", 0.4995, 0.4978, 0.9981], ["Si", 0.6703, 0.8343, 0.0007], ["Si", 0.4988, 0.9994, 0.0009], ["Si", 0.6714, 0.3373, 0.0014], ["Si", 0.8357, 0.6654, 0.9983], ["Si", 0.8337, 0.1684, 0.9994], ["C", 0.1665, 0.6658, 0.014], ["C", 0.333, 0.9983, 0.0145], ["C", 0.1651, 0.1647, 0.014], ["C", 0.3323, 0.4976, 0.0125], ["C", 0.4998, 0.8317, 0.0129], ["C", 0.4992, 0.3318, 0.0131], ["C", 0.6672, 0.6647, 0.0127], ["C", 0.8344, 0.0014, 0.0136], ["C", 0.6664, 0.1668, 0.0139], ["C", 0.8377, 0.5017, 0.0137], ["C", 0.9984, 0.8328, 0.0135], ["C", 0.0024, 0.3322, 0.0131], ["Si", 0.1664, 0.6662, 0.0554], ["Si", 0.3333, 0.9997, 0.0558], ["Si", 0.1659, 0.1663, 0.0555], ["Si", 0.3328, 0.4993, 0.0548], ["Si", 0.4997, 0.8328, 0.0552], ["Si", 0.4997, 0.3333, 0.0552], ["Si", 0.6669, 0.6661, 0.0548], ["Si", 0.8338, 0.0003, 0.0553], ["Si", 0.6666, 0.1666, 0.0555], ["Si", 0.8347, 0.5009, 0.0553], ["Si", 0.9991, 0.833, 0.0551], ["Si", 0.0008, 0.3331, 0.055], ["C", 0.1667, 0.5, 0.0692], ["C", 0.3333, 0.8333, 0.0692], ["C", 0.1667, 1.0, 0.0692], ["C", 0.3333, 0.3333, 0.0692], ["C", 0.5, 0.6667, 0.0692], ["C", 0.5, 0.1667, 0.0692], ["C", 0.6667, 0.5, 0.0692], ["C", 0.8333, 0.8333, 0.0692], ["C", 0.6667, 1.0, 0.0692], ["C", 0.8333, 0.3333, 0.0692], ["C", 0.0, 0.6667, 0.0692], ["C", 0.0, 0.1667, 0.0692], ["Si", 0.1667, 0.5, 0.1109], ["Si", 0.3333, 0.8333, 0.1109], ["Si", 0.1667, 1.0, 0.1109], ["Si", 0.3333, 0.3333, 0.1109], ["Si", 0.5, 0.6667, 0.1109], ["Si", 0.5, 0.1667, 0.1109], ["Si", 0.6667, 0.5, 0.1109], ["Si", 0.8333, 0.8333, 0.1109], ["Si", 0.6667, 1.0, 0.1109], ["Si", 0.8333, 0.3333, 0.1109], ["Si", 0.0, 0.6667, 0.1109], ["Si", 0.0, 0.1667, 0.1109], ["C", 0.1667, 0.6667, 0.1247], ["C", 0.3333, 0.0, 0.1247], ["C", 0.1667, 0.1667, 0.1247], ["C", 0.3333, 0.5, 0.1247], ["C", 0.5, 0.8333, 0.1247], ["C", 0.5, 0.3333, 0.1247], ["C", 0.6667, 0.6667, 0.1247], ["C", 0.8333, 0.0, 0.1247], ["C", 0.6667, 0.1667, 0.1247], ["C", 0.8333, 0.5, 0.1247], ["C", 0.0, 0.8333, 0.1247], ["C", 0.0, 0.3333, 0.1247], ["Si", 0.1667, 0.6667, 0.1663], ["Si", 0.3333, 0.0, 0.1663], ["Si", 0.1667, 0.1667, 0.1663], ["Si", 0.3333, 0.5, 0.1663], ["Si", 0.5, 0.8333, 0.1663], ["Si", 0.5, 0.3333, 0.1663], ["Si", 0.6667, 0.6667, 0.1663], ["Si", 0.8333, 0.0, 0.1663], ["Si", 0.6667, 0.1667, 0.1663], ["Si", 0.8333, 0.5, 0.1663], ["Si", 0.0, 0.8333, 0.1663], ["Si", 0.0, 0.3333, 0.1663], ["C", 1.0, 0.5, 0.18], ["C", 0.1667, 0.8333, 0.18], ["C", 0.0, 0.0, 0.18], ["C", 0.1667, 0.3333, 0.18], ["C", 0.3333, 0.6667, 0.18], ["C", 0.3333, 0.1667, 0.18], ["C", 0.5, 0.5, 0.18], ["C", 0.6667, 0.8333, 0.18], ["C", 0.5, 1.0, 0.18], ["C", 0.6667, 0.3333, 0.18], ["C", 0.8333, 0.6667, 0.18], ["C", 0.8333, 0.1667, 0.18], ["Si", 1.0, 0.5, 0.2217], ["Si", 0.1667, 0.8333, 0.2217], ["Si", 0.0, 0.0, 0.2217], ["Si", 0.1667, 0.3333, 0.2217], ["Si", 0.3333, 0.6667, 0.2217], ["Si", 0.3333, 0.1667, 0.2217], ["Si", 0.5, 0.5, 0.2217], ["Si", 0.6667, 0.8333, 0.2217], ["Si", 0.5, 1.0, 0.2217], ["Si", 0.6667, 0.3333, 0.2217], ["Si", 0.8333, 0.6667, 0.2217], ["Si", 0.8333, 0.1667, 0.2217], ["C", 0.1667, 0.6667, 0.2356], ["C", 0.3333, 0.0, 0.2356], ["C", 0.1667, 0.1667, 0.2356], ["C", 0.3333, 0.5, 0.2356], ["C", 0.5, 0.8333, 0.2356], ["C", 0.5, 0.3333, 0.2356], ["C", 0.6667, 0.6667, 0.2356], ["C", 0.8333, 0.0, 0.2356], ["C", 0.6667, 0.1667, 0.2356], ["C", 0.8333, 0.5, 0.2356], ["C", 0.0, 0.8333, 0.2356], ["C", 0.0, 0.3333, 0.2356], ["H", 0.1667, 0.6667, 0.2592], ["H", 0.3333, 0.0, 0.2592], ["H", 0.1667, 0.1667, 0.2592], ["H", 0.3333, 0.5, 0.2592], ["H", 0.5, 0.8333, 0.2592], ["H", 0.5, 0.3333, 0.2592], ["H", 0.6667, 0.6667, 0.2592], ["H", 0.8333, 0.0, 0.2592], ["H", 0.6667, 0.1667, 0.2592], ["H", 0.8333, 0.5, 0.2592], ["H", 0.0, 0.8333, 0.2592], ["H", 0.0, 0.3333, 0.2592], ["O", 0.3341, 0.7408, 0.7931], ["O", 0.3512, 0.9709, 0.8767], ["In", 0.173, 0.0695, 0.7886], ["In", 0.7244, 0.2457, 0.7968], ["O", 0.9951, 0.8567, 0.8061], ["In", 0.2575, 0.2791, 0.8401], ["O", 0.8553, 0.8562, 0.7537], ["La", 0.269, 0.7384, 0.7408], ["O", 0.4287, 0.6459, 0.7303], ["O", 0.6598, 0.67, 0.9101], ["O", 0.2287, 0.9723, 0.7546], ["In", 0.2743, 0.3945, 0.7361], ["O", 0.7386, 0.544, 0.7452], ["O", 0.0086, 0.5011, 0.6389], ["O", 0.4745, 0.7481, 0.8486], ["O", 0.831, 0.1775, 0.9639], ["O", 0.0052, 0.0003, 0.6393], ["O", 0.4929, 0.5011, 0.6392], ["O", 0.1661, 0.8345, 0.9652], ["In", 0.646, 0.6907, 0.7379], ["O", 0.7721, 0.0193, 0.8516], ["O", 0.6837, 0.4219, 0.8839], ["O", 0.936, 0.3663, 0.8102], ["O", 0.962, 0.7768, 0.697], ["O", 0.341, 0.5174, 0.9073], ["In", 0.844, 0.8469, 0.6677], ["O", 0.7374, 0.4819, 0.805], ["In", 0.1673, 0.4881, 0.6651], ["In", 0.839, 0.0989, 0.7288], ["In", 0.6566, 0.8243, 0.8778], ["O", 0.1483, 0.621, 0.9055], ["O", 0.1574, 0.7159, 0.843], ["O", 0.8306, 0.6654, 0.6406], ["In", 0.5545, 0.3996, 0.7738], ["O", 0.1061, 0.1652, 0.7534], ["O", 0.2044, 0.4736, 0.7716], ["O", 0.7887, 0.7542, 0.852], ["In", 0.7076, 0.2098, 0.668], ["In", 0.2724, 0.6125, 0.8704], ["O", 0.4967, 0.4967, 0.962], ["O", 0.2093, 0.3627, 0.6935], ["La", 0.0869, 0.8951, 0.8592], ["In", 0.0523, 0.9568, 0.7252], ["O", 0.6078, 0.6613, 0.7863], ["In", 0.9924, 0.649, 0.667], ["In", 0.6882, 0.0225, 0.9361], ["O", 0.2233, 0.4718, 0.8349], ["O", 0.3314, 0.6643, 0.6409], ["In", 0.909, 0.4838, 0.7278], ["La", 0.8488, 0.4376, 0.9243], ["In", 0.3953, 0.5767, 0.8022], ["La", 0.407, 0.9271, 0.8283], ["La", 0.5139, 0.8167, 0.677], ["La", 0.2849, 0.8468, 0.9255], ["In", 0.9346, 0.1565, 0.8792], ["In", 0.3363, 0.0112, 0.6659], ["In", 0.6855, 0.5332, 0.845], ["O", 0.9274, 0.3112, 0.7423], ["In", 0.145, 0.173, 0.6677], ["O", 0.7809, 0.0849, 0.7779], ["In", 0.878, 0.6822, 0.7783], ["O", 0.9471, 0.0393, 0.6975], ["O", 0.231, 0.0812, 0.6973], ["O", 0.5553, 0.2023, 0.7678], ["O", 0.3669, 0.3568, 0.7969], ["O", 0.9733, 0.3266, 0.9057], ["O", 0.4652, 0.4313, 0.8558], ["O", 0.3218, 0.6605, 0.9629], ["O", 0.3202, 0.1682, 0.6398], ["O", 0.002, 0.0049, 0.9632], ["O", 0.2705, 0.0768, 0.8291], ["In", 0.1673, 0.129, 0.9302], ["O", 0.6791, 0.8414, 0.9639], ["O", 0.3166, 0.1499, 0.9651], ["O", 0.0107, 0.4964, 0.9634], ["O", 0.6572, 0.3334, 0.6384], ["O", 0.838, 0.1758, 0.64], ["O", 0.4437, 0.3525, 0.7328], ["O", 0.5964, 0.1661, 0.8343], ["O", 0.1134, 0.5932, 0.6997], ["O", 0.4971, 0.0027, 0.9638], ["O", 0.6777, 0.8419, 0.6397], ["O", 0.8395, 0.6594, 0.9621], ["La", 0.8002, 0.9138, 0.8081], ["O", 0.6576, 0.7068, 0.6928], ["In", 0.5012, 0.673, 0.9403], ["In", 0.5057, 0.1925, 0.9451], ["O", 0.054, 0.1455, 0.816], ["O", 0.5182, 0.8432, 0.9123], ["O", 0.5041, 0.0016, 0.6411], ["O", 0.5231, 0.1995, 0.6889], ["O", 0.6451, 0.1766, 0.9135], ["In", 0.0201, 0.2676, 0.7824], ["In", 0.5318, 0.1875, 0.8759], ["In", 0.4979, 0.4513, 0.9014], ["O", 0.0716, 0.9084, 0.9114], ["O", 0.6817, 0.3515, 0.9651], ["O", 0.3666, 0.9069, 0.7044], ["O", 0.8136, 0.4372, 0.6876], ["O", 0.1371, 0.1714, 0.8815], ["O", 0.828, 0.9773, 0.9096], ["In", 0.4151, 0.1266, 0.7283], ["O", 0.028, 0.6216, 0.7654], ["La", 0.5883, 0.446, 0.6765], ["O", 0.3989, 0.2293, 0.9098], ["In", 0.1095, 0.5758, 0.8065], ["In", 0.1539, 0.461, 0.9348], ["In", 0.8677, 0.8271, 0.935], ["O", 0.1672, 0.8303, 0.6412], ["O", 0.6794, 0.0434, 0.6989], ["O", 0.1686, 0.3116, 0.9616], ["O", 0.1572, 0.3269, 0.6373]]}, "definitions": "The barrier for holes is the channel's valence edge less the insulator's, and that for electrons is the insulator's conduction edge less the channel's. By our own rule, the glass's valence edge passes over one filled level for every 20 anions, which in oxides usually puts it 0.2 to 0.7 eV under the highest, and with nitrogen can put it further. Its conduction edge passes over up to as many empty levels that are spread over fewer than ten atoms.", "run_times": ["r²SCAN and HSE06 on the channel's crystal (8 atoms): 8 s on 16 vCPUs (Intel Xeon).", "melt, quench and vibrations of the glass with PET-MAD, 6 runs (110 atoms): 834 to 1,153 s each on 4 vCPUs (Intel Xeon).", "r²SCAN relaxation of the glass in the DFT code, 6 runs (110 atoms): 163 to 472 s each on 16 vCPUs (AMD EPYC, Intel Xeon).", "levels of the glass in the DFT code, once with HSE06 and twice with dielectric-dependent PBE0, 6 runs (110 atoms): 335 to 518 s each on 16 vCPUs (AMD EPYC).", "melt and quench of the insulator on the channel with PET-MAD, 10 runs (280 atoms): 1,301 to 2,198 s each on 16 vCPUs (AMD EPYC).", "r²SCAN relaxation of the stack in the DFT code, 10 runs (376 atoms): 198 to 679 s each on 16 vCPUs (AMD EPYC, Intel Xeon)."]}